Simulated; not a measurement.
{"formula": "Ni5Al3", "space_group": "Cmmm", "property": "optical response and colour of a metal", "method": {"name": "r²SCAN", "program": "dft", "known_error": "In our tests on 21 metals, its reflectance near 633 nm missed the measured one by 4 percentage points in the median, but by 19 to 28 in copper, TiN and AuAl₂, and in an earlier test by 38 in VN."}, "notes": ["The spectrum is that of independent particles, without local fields or spin–orbit coupling. The free electrons' damping isn't calculated, but taken as 0.1 eV. The transitions between bands are smeared by 0.1 eV, and their lifetimes, which would smooth peaks and dips, are left out.", "A reflectance is a flat surface's at normal incidence, and the colour is that of its mirror reflection in daylight. They and ε are means over polarisations. The film is free-standing and has that mean ε, and the sunlight is AM1.5G. The sphere is far smaller than the wavelength, and a value for a range is a mean over photon energy.", "The lowest plasmon is taken as the first energy at which ε₁ rises through zero with an ε₂ under 2, or under 5 if that zero is sharp. The strongest peak of energy loss can lie far higher. Over 8 eV ε₁ often grazes zero, so the plasmon can be many eV wide, and another zero could have counted. Its energy hasn't been tested against measurement."], "values": {"unscreened_plasma_energy_of_free_electrons_eV": 4.05, "least_unscreened_plasma_energy_over_polarisations_eV": 3.36, "polarisation_of_plasmon_and_onset": "along a", "lowest_plasmon_eV": 19.14, "interband_onset_eV": null, "reflectance_percent": {"450 nm": 45, "550 nm": 60, "633 nm": 64, "650 nm": 64}, "permittivity_at_633_nm": {"ε1": -9.4, "ε2": 19}, "interband_ε2": {"0.5 eV": 46, "0.75 eV": 59, "1 eV": 37, "1.25 eV": 37, "1.5 eV": 32, "2 eV": 18, "3 eV": 8.6, "5 eV": 11}, "plasmonic_quality_−ε1/ε2_at_633_nm": 0.5, "colour_CIELAB": {"L*": 82, "a*": -2, "b*": 13, "C*": 13}, "sunlight_absorbed_by_an_opaque_piece_percent": 39, "daylight_through_a_10_nm_film_percent": 29, "width_of_hyperbolic_range_eV": 0.0, "absorption_of_a_small_sphere_in_water_um2_per_um3": {"400 to 700 nm": 22, "700 to 1350 nm": 4.3}, "mean_interband_ε2_from_800_to_2500_nm": 43}, "structure": {"cell": {"a": 6.593, "b": 7.385, "c": 3.726}, "sites": [["Ni", "2a", 0, 0, 0], ["Ni", "4e", 0.25, 0.25, 0], ["Ni", "4h", 0.2765, 0, 0.5], ["Al", "2b", 0.5, 0, 0], ["Al", "4j", 0, 0.2206, 0.5]], "relaxed_in": "r²SCAN", "starting_structure": "a calculated one from the Materials Project"}, "ground_state": {"method": "r²SCAN", "program": "dft", "energy_above_hull_meV_per_atom": 0, "magnetic_order": "none"}, "notes_on_the_results": {"notes": ["The free electrons' plasma energy is 4.05 eV (4.5 along a, 3.4 along b and 4.2 along c). The plasmon is given for light polarised along a, where the crystal conducts best. That polarisation's ε₁ first rises through zero at 3.77 eV, but with an ε₂ of 7.3 that is too damped to count as a plasmon. The lowest zero that is sharp, or has little loss, is the plasmon at 19.14 eV.", "Up to 8 eV, the mean ε₂ of the transitions between bands has local peaks of 64 at 0.7 eV and 11 at 4.9 eV. For light polarised along a, the ε₂ of the transitions between bands is already over 1 at 0.3 eV, the lowest energy that is looked at, so no onset is given. A clear window, in which it stays under 1 just above the plasmon, is looked for only where the plasmon lies under 5 eV.", "At 633 nm, depending on the polarisation, it reflects 68% along a, 60% along b and 63% along c, a contrast of 8 points.", "Between 0.5 and 5 eV, a small sphere of it in water absorbs with its most prominent peak at 3.60 eV, where its cross-section for each volume is 39 μm² per μm³ and ε is −1.5 + 7.7i for the polarisation that absorbs most. The sphere's plasmon needs ε₁ near −3.5 and a small ε₂.", "From 2.90 eV to 3.76 eV, ε₁ is negative for one polarisation and positive for another, and that is the widest of several such stretches. But to count as hyperbolic it has to be larger in size than ε₂ in both, and no such range is 0.05 eV wide. Within that stretch it comes nearest at 3.55 eV, where ε is −1.9 + 8.2i along a, 1.6 + 7.0i along b and 1.6 + 6.9i along c."]}, "run_times": {"this_property": ["r²SCAN single point with independent-particle optics (8 atoms, 700 k-points, 56 empty bands): 36 min on 4 vCPUs (AMD EPYC)."]}}